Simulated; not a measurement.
{"formula": "CuInGeSe4", "space_group": "I-4", "property": "point defect", "of": {"defect": "In on Cu's site"}, "method": {"name": "DD-RSH-CAM supercell at one k-point, with the atoms held where r²SCAN+rVV10 left them after a search in PBEsol, and corrected for its size", "program": "VASP 6.6.1, with our DFT code for the band gap and the permittivities, and pydefect 0.10.1 for the correction", "known_error": "This sort of defect wasn't checked systematically, but donors' levels deeper than 0.1 eV were 0.4 eV from measured ones on average, and anion vacancies' 0.2 eV."}, "notes": ["Charges from +2 to 0 were calculated, in a supercell of 56 atoms whose images lie 11.5 Å apart. There, at one mean-value k-point, away from Γ, VASP relaxed nine defect structures with PBEsol, and then, with r²SCAN+rVV10, the best at each charge that the defect held. A relaxation stops, often at its first step in the second functional, once it is predicted to gain under 4 meV more in the first or 8 meV in the second, and that gain is counted. One that runs out of steps may have up to 50 meV left. The size correction (after Kumagai and Oba) uses a static permittivity of 10.7 to 11.8 by axis.", "Only the nearest neighbours are listed, so longer bonds may be left out.", "The remaining notes are on the crystal's structure and ground state.", "r²SCAN+rVV10 puts Cu's and Ag's filled d levels too high, so such a compound's gap is typically 0.6 to 1.1 eV too narrow, and can close."], "caution": "Some of these results are doubtful; see the notes after them.", "values": {"host_band_gap_eV": 2.19, "stable_charges": [2, 0], "further_charges_may_be_stable": true, "transition_levels": [{"charges": "+2/0", "above_valence_band_eV": 1.63, "below_conduction_band_eV": 0.56}]}, "structure": {"cell": {"a": 5.744, "c": 10.655}, "sites": [["Cu", "2a", 0, 0, 0], ["In", "2b", 0, 0, 0.5], ["Ge", "2c", 0, 0.5, 0.25], ["Se", "8g", 0.2372, 0.232, 0.137]], "relaxed_in": "r²SCAN+rVV10", "starting_structure": "a calculated one from the Materials Project"}, "ground_state": {"method": "r²SCAN+rVV10", "program": "our DFT code", "energy_above_hull_meV_per_atom": 0, "magnetic_order": "none"}, "notes_on_the_results": {"notes": ["VASP then ran DD-RSH-CAM on three of the defect's structures and on the perfect cell, with the atoms held. Those are the states that were stable in r²SCAN or might become so, and the hybrid hasn't tested any other charge. The valence-band top is the perfect cell's highest level, moved by r²SCAN's step from its k-point to the true top, and the gap of 2.2 eV is DD-RSH-CAM's by our DFT code. DD-RSH-CAM's share of exact exchange falls from 100% at short range to 12% at long range, which is the inverse of the crystal's electronic permittivity, and is half way between at 0.4 Å. In our tests DD-RSH-CAM gives Cu₂O its measured gap, but makes those of CuCl, CuBr and CuI 0.5 to 0.8 eV too wide.", "As the Fermi level rises through the gap, the defect's charge goes from +2 to 0. (+2/0) lies 1.63 eV above the valence-band top and 0.56 eV below the conduction-band bottom. It takes more than one electron at once (negative U), and there the charge +1 lies 0.16 eV higher. No negative state was found to be stable in the gap.", "Counting from the valence-band top, the study from r²SCAN+rVV10's energies, in HSE06's gap of 1.7 eV, has (+2/0) at 1.11 eV. That puts (+2/0) 0.62 eV below HSE06's conduction-band bottom.", "At a charge of +2, it has 4 Se at 2.58 Å, where Cu had 4 Se at 2.40 Å. At a charge of 0, it has 4 Se at 2.54 to 2.61 Å, where Cu had 4 Se at 2.40 Å.", "At a charge of 0, DD-RSH-CAM leaves a force of 0.7 eV/Å, net of any in the perfect cell, on an atom, so that state might gain up to some tenths of an eV by relaxing.", "No run was made at a negative charge, since the search stops where PBEsol shows no level of the defect's own for more electrons, so such a state isn't ruled out.", "Another form of this crystal is 2 meV per atom lower, so this one may be unstable to a distortion that this supercell can't hold."]}, "run_times": {"this_property": ["Our DFT code, r²SCAN DFPT permittivity and Born charges with their ground state (7 atoms, 128 k-points, 9×9×9 k-mesh for the density and further k-points of its own for the field's response): 85 s on 16 vCPUs (AMD EPYC).", "Our DFT code, RPA@r²SCAN dielectric matrix at one q-point with its ground state (7 atoms, 4 k-points, 733 empty bands, 150 eV screening cutoff): 20 s on 16 vCPUs (Intel Xeon).", "Our DFT code, DD-RSH-CAM single point (7 atoms, 5×5×5 k-mesh): 65 s on 16 vCPUs (AMD EPYC).", "Our DFT code, DD-RSH-CAM's screened stand-in single point with band energies (7 atoms, 5×5×5 k-mesh, bands at 2 k-points): 99 s on 16 vCPUs (AMD EPYC).", "Our DFT code, r²SCAN single point, 2 runs (7 atoms): 8 s (4×4×4 k-mesh) and 12 s (245 k-points) on 4 vCPUs (AMD EPYC).", "Our DFT code, r²SCAN single point with band energies, 3 runs (7 atoms): from 7 s (4×4×4 k-mesh, bands at 3 k-points) to 14 s (4×4×4 k-mesh, bands at 62 k-points) on 4 vCPUs (AMD EPYC), summing to 28 s.", "Our DFT code, HSE06 single point with band energies (7 atoms, 5×5×5 k-mesh, bands at 2 k-points): 84 s on 16 vCPUs (AMD EPYC).", "Our DFT code, r²SCAN DFPT Γ-point phonons, permittivity and Born charges with their ground state (7 atoms, 128 k-points, 9×9×9 k-mesh for the density and further k-points of its own for the field's response): 6.8 min on 4 vCPUs (Intel Xeon 6975P-C).", "pydefect, finite-size charge corrections, 12 runs: 2 to 4 s each on 4 vCPUs, summing to 31 s.", "Its runs, timed or not, include those on the perfect crystal, and the semilocal search for the defect's structures."]}}